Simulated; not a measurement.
{"material": "amorphous Al₅₂B₃₅P₁₃ oxide", "nominal_atomic_percent": {"Al": 19.77, "B": 13.31, "O": 61.98, "P": 4.94}, "how_its_cells_were_made": "The learned potential PET-MAD-S 1.6 cooled 6 melts of about 100 atoms (starting temperature 3500 to 3900 K) at 97 to 110 K/ps, with its pressure corrected to DFT's, to 45% of their starting temperature, and then to 300 K in a few ps. VASP, in r²SCAN+rVV10 without spin, then relaxed each glass's atoms and volume at 0 K. Springs kept the hot anions from pairing. So fast a quench leaves more disorder than a real glass has, and the composition may really crystallise or unmix.", "caution": "Some of these results are doubtful; see the notes after them.", "cells": 6, "density": {"method": "The volume that VASP's r²SCAN+rVV10 gave after the learned potential's quench.", "known_error": "It was 4% from the measured density (root mean square) in 45 oxide glasses and dense films.", "g_per_cm3": 2.51}, "thermal_conductivity": {"method": "Calculated by the harmonic theory of Allen and Feldman, in r²SCAN+rVV10 without spin, by our plane-wave PAW DFT code. That relaxed each cell's atoms again at its volume, to 0.003 eV/Å, and found its force constants by perturbation theory, at 500 eV and Γ. They were interpolated to 4×4×4 wavevectors, with the long-ranged forces of the Born charges. A mode's diffusivity sums its couplings to the others by the heat flux, and we gave that sum's delta function a Gaussian's standard deviation of 1.7 meV, which is four spacings of the lower half of the modes. The modes have Bose–Einstein statistics, and the structure is frozen at every temperature. Anharmonicity, the long free paths of sound waves, any electrons' heat and a film's interfaces are left out.", "known_error": "It usually reads low, and it failed its check on films. For about 55 bulk oxide glasses at room temperature, it gave a median 0.8 of the measured value, and 0.65 to 1.1 for eight in ten. About a quarter of those were measured as diffusivities, which we multiplied by our own heat capacities. For 19 oxide and nitride films the median was 0.8 too, but that range was 0.5 to 1.6, and it predicted the changes between one laboratory's films no better than assuming none. In–Zn and In–Ga–Zn oxides read 0.45 to 0.75, and no oxide of Hf or Zr could be checked. Other temperatures are nearly unchecked, and the cold values can be much lower still, as Si₃N₄'s was at 100 K.", "numerical_tests": "In tests on three to fourteen oxide cells each, other k-points, a higher cutoff or HSE06 moved the value at 300 K by under 2%. Twice the atoms moved Al₂O₃'s by 2%, and SiO₂'s by −1 ± 8%. VASP's force constants, with our own sum, agreed within 3% in two cells.", "at_300_k_w_per_m_k": 0.865, "its_standard_error_over_the_cells": 0.04, "by_cell_at_300_k_w_per_m_k": {"1": 0.818, "2": 0.803, "3": 0.739, "4": 0.985, "5": 0.887, "6": 0.959}, "thermal_diffusivity_at_300_k_mm2_per_s": 0.431, "by_temperature_w_per_m_k": {"100 K": 0.397, "150 K": 0.571, "200 K": 0.699, "250 K": 0.794, "300 K": 0.865, "400 K": 0.961, "500 K": 1.02, "600 K": 1.06}}, "minimum_thermal_conductivity": {"method": "Cahill and Pohl's formula, for comparison, with the speeds of sound from Voigt's averages of VASP's r²SCAN+rVV10 elastic constants. For those a learned potential proposed how the ions follow a strain.", "known_error": "For about 75 oxides and nitrides, the value at 300 K was a median 1.0 times the measured one, and 0.7 to 1.6 for eight in ten. Such cells' Young's moduli average about a fifth under the measured ones, so the speeds are probably a tenth low.", "longitudinal_and_transverse_speeds_km_per_s": [6.2, 3.55], "at_300_k_w_per_m_k": 1.2, "at_high_temperature_w_per_m_k": 1.4}, "thermodynamics": {"method": "Our harmonic sums over the same r²SCAN+rVV10 modes of our DFT code, at constant volume.", "known_error": "They weren't checked against measurements. They leave out anharmonicity, expansion, the glass transition and the configurational entropy.", "heat_capacity_j_per_g_k": {"100 K": 0.268, "150 K": 0.431, "200 K": 0.575, "250 K": 0.697, "300 K": 0.799, "400 K": 0.953, "500 K": 1.06, "600 K": 1.13}, "vibrational_entropy_at_300_k_j_per_k_and_mole_of_atoms": 13.3, "zero_point_energy_mev_per_atom": 108.0}, "vibrations": {"method": "Our sums over the same harmonic r²SCAN+rVV10 modes and Allen–Feldman diffusivities of our DFT code, with the cells pooled. A participation ratio is 1 where all atoms share a mode's energy equally.", "known_error": "They weren't checked against measurements. In four cells of various glasses, VASP's wavenumbers agreed within about 5 cm⁻¹ (root mean square). So small a cell describes the lowest band poorly, and overstates a localised mode's participation ratio.", "columns": ["per cent of the modes", "their mean diffusivity in mm²/s", "per cent of the conductivity at 300 K", "their mean participation ratio at Γ", "per cent of the infrared intensity at Γ, by the Born charges of every cell"], "by_wavenumber_per_cm": {"0 to 100": [4.8, 0.819, 15.4, 0.38, 0.1], "100 to 200": [11.4, 0.583, 25.2, 0.43, 0.8], "200 to 300": [12.0, 0.485, 20.6, 0.43, 1.9], "300 to 400": [11.1, 0.43, 15.1, 0.43, 4.4], "400 to 500": [9.8, 0.333, 8.9, 0.4, 6.3], "500 to 600": [8.7, 0.3, 6.0, 0.38, 7.4], "600 to 700": [10.1, 0.242, 4.6, 0.33, 9.7], "700 to 800": [7.6, 0.2, 2.3, 0.26, 8.4], "800 to 900": [4.7, 0.147, 0.8, 0.15, 7.6], "900 to 1000": [3.7, 0.1, 0.3, 0.11, 5.7], "1000 to 1100": [3.6, 0.066, 0.2, 0.08, 7.1], "1100 to 1200": [4.1, 0.144, 0.3, 0.1, 12.6], "1200 to 1300": [3.2, 0.166, 0.2, 0.1, 8.7], "1300 to 1400": [1.6, 0.109, 0.0, 0.05, 5.6], "1400 to 1500": [2.0, 0.164, 0.1, 0.06, 8.6], "1500 to 1600": [1.5, 0.127, 0.0, 0.05, 4.8], "2000 to 2100": [0.1, 0.015, 0.0, 0.02, 0.3]}}, "dielectric_response": {"method": "Perturbation theory in r²SCAN+rVV10 by our DFT code, on a shifted 2×2×2 mesh, with the ions' part from the harmonic modes at Γ. One soft mode can dominate that part in a cell, so these are medians over every cell.", "known_error": "These weren't themselves checked against measurements. In 356 oxide cells both constants were a median 2% above those of a method in VASP, whose static constant erred by about 25% against measured oxides. That one was 1.6 to 1.8 times too high for five of nine films with much La or Zr, and only 0.4 to 0.6 of the four highest measured constants, those of Nb₂O₅, SrTa₂O₆, LaLuO₃ and a bismuth borate.", "electronic_dielectric_constant": 2.4, "static_dielectric_constant": 5.36, "mean_born_charges_e": {"Al": 2.77, "B": 2.18, "O": -1.62, "P": 3.48}}, "notes_on_the_results": {"caution": ["In these cells, as last relaxed in r²SCAN+rVV10 by our DFT code, boron has only two neighbours within 2 Å at 1 of 80 sites. The learned potential's fast quench often leaves such atoms, which a real glass needn't have. In r²SCAN+rVV10, cells with them typically have a harmonic mode at 1,800 to 2,100 cm⁻¹, which cells without them lack."]}, "run_times": ["r²SCAN+rVV10 relaxation, perturbation theory with a field and Allen–Feldman sums in our DFT code, 6 runs (100 atoms): 286 to 550 s each on 16 vCPUs (AMD EPYC, Intel Xeon)."]}